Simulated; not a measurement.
{"formula": "Zr8Ta", "space_group": "I4/mmm", "property": "relaxed structure and formation energy", "method": {"name": "r²SCAN", "program": "dft", "known_error": "On alloys and other crystals with few anions or none in our tests, it missed measured formation enthalpies by 0.05 eV per atom and volumes by 1.5% on average. Its competing phases and elements may have used any of our builds. Put on one zero, their energies agreed within 0.13 meV per atom in nine of ten, but about one magnetic run in fifty ended in another state."}, "notes": ["A learned potential took the relaxation's first steps, and DFT finished it. No distortion of lower symmetry was looked for, except any that an order of spins or orbitals brings, so the crystal may be unstable against one.", "The values with spin–orbit coupling rest on a further run, with no atom moved. All the others leave it out.", "The hull is built from a list of measured and predicted phases of these elements, in the same method. Most of those were relaxed by a learned potential and then loosely by DFT, which in a few left the potential's cell as it was.", "In our tests the cohesive energies of 22 transition metals missed by 0.4 eV per atom on average, and a compound carries its elements' errors in proportion.", "The states at the Fermi level are averaged over about 0.1 eV.", "A label such as Zr1 counts that element's sites, in the structure's order.", "The formation energy is relative to ω-Zr (lower in r²SCAN than its usual form) and bcc Ta.", "Our list of phases has no other structure of this formula, so none was compared."], "values": {"formation_energy_eV_per_atom": 0.123, "energy_above_hull_meV_per_atom": 124, "cohesive_energy_eV_per_atom": 5.82, "band_gap_eV": 0.0, "states_at_fermi_level_per_eV_per_atom": 1.44, "unenhanced_sommerfeld_coefficient_mJ_per_K2_per_mol_of_atoms": 3.4, "density_g_per_cm3": 7.4, "volume_Å3_per_atom": 22.7, "magnetic_order": "none", "formation_energy_with_spin_orbit_eV_per_atom": 0.121, "band_gap_with_spin_orbit_eV": 0.0, "states_at_fermi_level_with_spin_orbit_per_eV_per_atom": 1.44, "dimensions_of_bonding": 3, "is_polar": false, "nearest_neighbours_Å": {"Zr–Zr": 3.09, "Zr–Ta": 3.13}, "neighbours": {"Zr1": "10 Zr at 3.09 to 3.27 Å and 2 Ta at 3.13 Å [cuboctahedron]", "Zr2": "1 Ta at 3.15 Å and 11 Zr at 3.16 to 3.25 Å [cuboctahedron]", "Ta": "12 Zr (8 at 3.13 and 4 at 3.15 Å) [cuboctahedron]"}, "lowest_mixture_of_other_formulas": [{"formula": "Zr", "share_of_atoms": 0.889}, {"formula": "Ta", "space_group": "P-42_1m", "share_of_atoms": 0.111, "formation_energy_eV_per_atom": -0.01, "lies_below_the_elements_reference": true, "structure_is_from": "the Materials Project"}], "energy_above_that_mixture_meV_per_atom": 124}, "structure": {"cell": {"a": 9.554, "c": 4.476}, "sites": [["Zr", "8h", 0.3381, 0.3381, 0], ["Zr", "8i", 0.3301, 0, 0], ["Ta", "2a", 0, 0, 0]], "relaxed_in": "r²SCAN", "before_relaxation": {"source": "a calculated one from the Alexandria database", "space_group": "I4/mmm", "cell": {"a": 9.548, "c": 4.467}, "sites": [["Zr", "8h", 0.3375, 0.3375, 0], ["Zr", "8i", 0.3303, 0, 0], ["Ta", "2a", 0, 0, 0]]}}, "notes_on_the_results": {"notes": ["No lower state came from starting with parallel or opposed spins. The first, coarse run had moments, which died in the relaxation."]}, "run_times": {"relaxation_and_ground_state": ["The learned potential PET-MAD, first guess at the structure, which DFT may not use (9 atoms): 26 s on 4 vCPUs (Intel Xeon).", "r²SCAN single point, 14 runs: from 8 s (9 atoms, 160 k-points, light settings) to 33 s (18 atoms, 80 k-points, spin-polarised, light settings) on 4 vCPUs (AMD EPYC), summing to 4.1 min.", "r²SCAN single point, 4 runs (spin-polarised, light settings): from 10 s to 19 s (both of those: 9 atoms, 160 k-points) on 16 vCPUs, summing to 60 s.", "r²SCAN relaxation, 2 runs (9 atoms, 180 k-points, spin-polarised, 7 steps): 16 to 34 s each on 16 vCPUs (Intel Xeon).", "r²SCAN single point with band energies (9 atoms, 192 k-points, bands at 129 k-points): 8 s on 16 vCPUs (AMD EPYC).", "r²SCAN single point with density of states (9 atoms, 81 k-points, 648-point k-mesh for the density of states): 8 s on 4 vCPUs (AMD EPYC).", "r²SCAN+SOC single point with density of states (9 atoms, 81 k-points, 648-point k-mesh for the density of states): 15 s on 16 vCPUs (AMD EPYC).", "Together these used 54 vCPU-minutes."]}}